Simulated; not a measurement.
{"formula": "LiCeP4O12", "space_group": "C2/c", "property": "a calculation that gave no result", "of": {"calculation": "a slab", "settings": {"faces": 3, "most_electrons": 3000, "hybrid_electrons": 1650, "states": true, "thickness": 12, "hybrid": true}, "face": "(1 1 0)", "cut": "2 of 2"}, "method": {"name": "a slab, for the crystal as relaxed in r²SCAN+U (U = 1 eV on Ce)", "program": "dft"}, "notes": ["The remaining notes are on the crystal's structure and ground state.", "In our tests on UO₂, CeO₂ and CeF₃, the gap in r²SCAN+U was about 1 to 3 eV too narrow (against the measured gaps in Chen and Kaltsoyannis, J. Phys. Chem. C 126, 11426, 2022; Lukens et al., Chemical Science, 2023; and Itoh et al., Journal of Luminescence, 2009).", "r²SCAN+U can choose the wrong magnetic order, or give one to a crystal that really has none."], "caution": "The crystal's structure or ground state is in some doubt; see the notes after the results.", "structure": {"cell": {"a": 16.536, "b": 7.1, "c": 9.868, "beta": 126.42}, "sites": [["Li", "4e", 0, 0.1999, 0.25], ["Ce", "4e", 0, 0.6977, 0.25], ["P", "8f", 0.1386, 0.0614, 0.1647], ["P", "8f", 0.1495, 0.3363, 0.5965], ["O", "8f", 0.0653, 0.009, 0.201], ["O", "8f", 0.0752, 0.3953, 0.4175], ["O", "8f", 0.1148, 0.2237, 0.0514], ["O", "8f", 0.1307, 0.3821, 0.7227], ["O", "8f", 0.1615, 0.1129, 0.5906], ["O", "8f", 0.2433, 0.092, 0.3453]], "relaxed_in": "r²SCAN+U (U = 1 eV on Ce)", "starting_structure": "a measured one from the Crystallography Open Database"}, "ground_state": {"method": "r²SCAN+U", "program": "dft", "energy_above_hull_meV_per_atom": 0, "magnetic_order": "ferromagnetic", "kind_of_order_is_decided_in_this_method": false}, "notes_on_the_results": {"notes": ["The slab of (1 1 0) gave no values. A run needed more time or memory than it was given.", "The remaining notes are on the crystal's structure and ground state.", "The magnetic order is undecided, since the lowest states are too close to rank with confidence."]}, "run_times": {"this_calculation": ["The learned potential PET-OMat, first guess at the structure, which DFT may not use (36 atoms): 18 s on 4 vCPUs (AMD EPYC).", "The learned potential PET-OMat, screening and relaxations of candidate slabs, 5 runs: from 2.8 min (at most 96 atoms, 1 face) to 17 min (at most 200 atoms, 9 faces) on 16 vCPUs (AMD EPYC), summing to 33 min.", "r²SCAN+U relaxation in a fixed cell, 7 runs (spin-polarised): from 6.5 min (36 atoms, 36 k-points, 7 steps) to 60 min (108 atoms, 6 k-points, cell with vacuum, 9 steps) on 16 vCPUs (AMD EPYC), summing to 3.9 h.", "r²SCAN+U relaxation in a fixed cell (72 atoms, 4 k-points, spin-polarised, cell with vacuum, 45 steps): 3.0 h on 32 vCPUs (AMD EPYC).", "r²SCAN+U single point, 10 runs (spin-polarised): from 63 s (36 atoms, 36 k-points) to 11 min (108 atoms, 9 k-points, cell with vacuum) on 16 vCPUs (AMD EPYC), summing to 39 min.", "r²SCAN+U single point with band energies, 2 runs (108 atoms, 9 k-points, spin-polarised, cell with vacuum): 12 min (bands at 17 k-points) and 16 min (bands at 20 k-points) on 32 vCPUs.", "r²SCAN+U single point with band energies (36 atoms, 3×3×3 k-mesh, bands at 1 k-point, spin-polarised): 52 s on 16 vCPUs (AMD EPYC).", "HSE06 single point with band energies (36 atoms, 3×3×3 k-mesh, bands at 2 k-points, spin-polarised): 10 min on 16 vCPUs (AMD EPYC).", "HSE06 single point, unfinished (72 atoms, 4 k-points, spin-polarised, cell with vacuum): 6.3 h on 16 vCPUs (AMD EPYC).", "HSE06 single point (72 atoms, 4 k-points, spin-polarised, cell with vacuum): 4.5 h on 16 vCPUs (AMD EPYC).", "r²SCAN+U relaxation in a fixed cell, with its SCF unconverged, 2 runs (72 atoms, 4 k-points, spin-polarised, cell with vacuum): 5.9 to 9.0 min each on 16 vCPUs (AMD EPYC).", "r²SCAN+U relaxation in a fixed cell, unfinished (72 atoms, 4 k-points, spin-polarised, cell with vacuum): 5.0 h on 32 vCPUs (AMD EPYC).", "Together these used 531 vCPU-hours."]}}